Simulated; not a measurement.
{"formula": "CaSn2P2", "space_group": "P6_3/mmc", "property": "band gap under pressure", "method": {"name": "r²SCAN+rVV10, from cells of slightly less and more volume with the shape and atoms relaxed, at 0 K", "program": "dft", "known_error": "In our tests of r²SCAN on nine mostly stiff crystals without moments, the gap's dE/d ln V was on average 1.0 eV from the measured one and its dE/dP 7 meV per GPa, though a soft crystal's error per GPa can be many times that."}, "notes": ["Its molecules, chains or layers are only weakly bound to one another, so the modulus, and any slope per GPa, is rough.", "The slopes leave out spin–orbit coupling, which can change them."], "caution": "Some of these results are doubtful; see the notes after them.", "values": {"gap_slope_with_pressure_meV_per_GPa": null, "gap_slope_with_log_volume_eV": null, "least_direct_gap_slope_with_log_volume_eV": 1.49, "hydrostatic_bulk_modulus_GPa": 19.9}, "structure": {"cell": {"a": 3.918, "c": 21.569}, "sites": [["Ca", "2a", 0, 0, 0], ["Sn", "4f", "1/3", "2/3", 0.1502], ["P", "4f", "1/3", "2/3", 0.5846]], "relaxed_in": "r²SCAN+rVV10", "starting_structure": "a calculated one, made by putting other elements into a structure from the Materials Project or the Crystallography Open Database and relaxing it with the learned potential PET-OMat"}, "ground_state": {"method": "r²SCAN+rVV10", "program": "dft", "energy_above_hull_meV_per_atom": 58, "band_gap_eV": 0.56, "band_gap_with_spin_orbit_eV": 0.56, "magnetic_order": "none"}, "notes_on_the_results": {"notes": ["With 2% less and more volume (steps of 0.02 in ln V), and the shape and atoms relaxed, the pressure changes by +0.46 and −0.34 GPa, which is a bulk modulus of 19.9 GPa. Each 1% of volume changes a by 0.13% and c by 0.74%.", "The r²SCAN+rVV10 gap changes by −111 meV when squeezed and by +97 meV when stretched. Those make no single slope. The squeezed side alone gives a dE/d ln V of 5.54 eV and the stretched side 4.87, and neither counts as a result.", "The least direct gap changes by −34 meV when squeezed and by +25 meV when stretched, so its dE/d ln V is 1.49 eV and its dE/dP is −75.0 meV per GPa.", "In this method a strain lowers the structure's energy, so it is mechanically unstable, and these results are for it with its symmetry kept.", "The remaining notes are on the crystal's structure and ground state.", "The crystal lies 58 meV per atom above another structure of this formula, one from Alexandria in space group R-3m.", "At its size, the gap in r²SCAN+rVV10 is typically 20 to 40% too narrow, by our tests, and can be under half the real one."]}, "run_times": {"this_property": ["r²SCAN+rVV10 relaxation in a fixed cell, 5 runs (10 atoms, 200 k-points): from 8 s (3 steps) to 22 s (4 steps) on 16 vCPUs (AMD EPYC), summing to 59 s.", "r²SCAN+rVV10 single point with band energies, 3 runs (10 atoms, 128 k-points, bands at 26 k-points): 10 to 16 s each on 4 vCPUs (AMD EPYC), summing to 41 s.", "Together these used 18 vCPU-minutes."]}}